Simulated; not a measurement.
{"formula": "RbAgTeCl6", "space_group": "P312", "property": "refractive index and optical absorption", "method": {"name": "r²SCAN with spin–orbit coupling, by independent particles, with the shift that would give HSE06's gap without the coupling, and without excitons, local fields or phonons", "program": "dft", "known_error": "In our tests it missed 15 measured gaps of compounds of Tl, Pb or Bi by 0.4 eV on average, mostly too low, and eight refractive indices were 4% too high."}, "notes": ["Each transition is smeared by 0.1 eV, which limits how well an onset is placed.", "The onsets share the error of HSE06's gap. In our tests on 80 compounds of Cu or Ag, HSE06 missed the measured gap by 0.35 eV on average, and was usually too narrow.", "The remaining notes are on the crystal's structure and ground state.", "r²SCAN+rVV10 puts Cu's and Ag's filled d levels too high, so such a compound's gap is typically 1 to 2 eV too narrow, and can close.", "With spin–orbit coupling a gap in r²SCAN+rVV10 is usually too narrow, so it needn't be nearer the real one than the gap without."], "structure": {"cell": {"a": 6.955, "c": 6.806}, "sites": [["Rb", "1a", 0, 0, 0], ["Ag", "1d", "1/3", "2/3", 0.5], ["Te", "1f", "2/3", "1/3", 0.5], ["Cl", "6l", 0.3825, 0.0191, 0.7176]], "relaxed_in": "r²SCAN+rVV10", "starting_structure": "a calculated one from the Alexandria database"}, "values": {"refractive_index_at_long_wavelengths": 1.92, "electronic_permittivity": 3.68, "refractive_index_at_589_nm": 2.0, "refractive_index_at_589_nm_by_polarisation": {"across c": 2.03, "along c": 1.96}, "birefringence_at_long_wavelengths": 0.048, "birefringence_at_589_nm": 0.068, "abbe_number": 13, "onset_of_direct_absorption_at_1_per_μm_eV": 3.39, "onset_above_band_gap_eV": 0.06, "onset_of_direct_absorption_at_10_per_μm_eV": 3.88, "direct_absorption_at_589_nm_per_μm": 0, "efficiency_of_an_ideal_solar_cell_0.5_μm_thick_by_direct_absorption_percent": 1.7}, "ground_state": {"method": "r²SCAN+rVV10", "program": "dft", "energy_above_hull_meV_per_atom": 55, "magnetic_order": "none"}, "notes_on_the_results": {"notes": ["Every transition is moved up by 0.98 eV, which without the coupling would make the least direct gap 3.73 eV, as in HSE06. The coupling narrows r²SCAN's least direct gap by 0.37 eV, to 2.38 eV, which the shift makes 3.36 eV. It narrows r²SCAN's band gap by 0.38 eV, and the same change turns the 3.72 eV in HSE06 into 3.33 eV.", "Some polarisation reaches 1 per μm at 3.38 eV, and at 3.69 eV all of them do, a spread of 0.32 eV. By axis, it is first reached at 3.38 eV across c and 3.69 eV along c.", "Up to 10 eV, the mean ε₂, smoothed by 0.1 eV, has 5 peaks, of which the lowest in energy and the most prominent are 4.3 at 4.1 eV, 5.4 at 4.7 eV, 5.0 at 6.4 eV and 4.7 at 7.1 eV.", "Without the coupling, by the same functional and shift, absorption would reach 1 per μm at 3.75 eV, which is 0.03 eV above its band gap of 3.72 eV; the spread between polarisations would be 0.32 eV; the index at 589 nm would be 1.99; the Abbe number would be 14.6; a film's efficiency would be 0.4%."]}, "run_times": {"this_property": ["r²SCAN single point, 2 runs (9 atoms): 6 s (4×4×4 k-mesh) and 7 s (150 k-points) on 4 vCPUs (AMD EPYC).", "r²SCAN single point with band energies, 3 runs (9 atoms, 4×4×4 k-mesh): from 8 s (bands at 6 k-points) to 15 s (bands at 35 k-points) on 4 vCPUs (AMD EPYC), summing to 33 s.", "HSE06 single point with band energies (9 atoms, 4×4×4 k-mesh, bands at 4 k-points): 35 s on 16 vCPUs (Intel Xeon).", "r²SCAN+SOC single point with band energies (9 atoms, 4×4×4 k-mesh, with a search for the band edges over many further k-points): 8 s on 16 vCPUs (AMD EPYC).", "r²SCAN+SOC single point with independent-particle optics (9 atoms, 4×4×4 k-mesh, 16×16×16 k-mesh for the optics, 186 bands): 8.1 min on 16 vCPUs (Intel Xeon).", "r²SCAN single point with independent-particle optics (9 atoms, 4×4×4 k-mesh, 16×16×16 k-mesh for the optics, 93 bands): 40 s on 16 vCPUs (AMD EPYC).", "r²SCAN single point with independent-particle optics (9 atoms, 4×4×4 k-mesh, 93 bands, k·p interpolation between the k-points): 26 s on 4 vCPUs (AMD EPYC).", "Together these used 2.6 vCPU-hours."]}}